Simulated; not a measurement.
{"formula": "SmPd2Al3", "space_group": "P6/mmm", "property": "the elastic constants, and the bulk, shear and Young's moduli, in a hybrid", "method": {"name": "small strains in a hybrid, starting from the crystal as relaxed in r²SCANh", "program": "dft", "run_in": "r²SCANh", "as_run": ["The DFT code strained the relaxed crystal in r²SCANh. Its stresses are corrected for a coarse k-mesh by runs of r²SCAN. r²SCAN has next to no gap there, so a second coarse mesh checks that correction. With unscreened exchange a metal's shear constants may be further off."], "in_general": "The crystal is strained slightly along each independent direction, in the hybrid that relaxed it and its own magnetic order. Each cell's atoms are relaxed on a coarse k-mesh, and r²SCAN's change of stress on a fine one corrects for that, except in a magnetic or correlated insulator, or where a strain nearly closes r²SCAN's gap. The moduli are Hill's means at 0 K. The DFT code relaxes the crystal and each strained cell's atoms, and gives the stresses. Our own scripts combine them and fit the constants.", "caveats": ["Those differ slightly, which adds to the error of any difference between the runs, and can by itself fail a check.", "Our PAW files hold the 4f electrons of Sm in the core, as those of a trivalent ion, so its 4f moments and levels are left out unless a method treats that shell by name."]}, "caution": "Some of these results are doubtful; see the notes after them.", "values": {"bulk_modulus_in_GPa": 123, "shear_modulus_in_GPa": 68, "Young's_modulus_in_GPa": 172}, "structure": {"cell": {"a": 5.417, "c": 4.186}, "sites": [["Sm", "1a", 0, 0, 0], ["Pd", "2c", "1/3", "2/3", 0], ["Al", "3g", 0.5, 0, 0.5]], "relaxed_in": "r²SCANh", "starting_structure": "a measured one from the Crystallography Open Database"}, "notes_on_the_results": {"notes": ["The DFT code strained the relaxed crystal in r²SCANh. Its stresses are corrected for a coarse k-mesh by runs of r²SCAN. r²SCAN has next to no gap there, so a second coarse mesh checks that correction. With unscreened exchange a metal's shear constants may be further off.", "Elastic constants in GPa (atoms relaxed under strains of about 2%, x along a and y in the plane of a and b): C₁₁ = 195, C₁₂ = 73.0, C₁₃ = 80.7, C₃₃ = 252, C₄₄ = 72.0.", "A polycrystal, by Hill's mean: bulk modulus 123 GPa, shear modulus 67.9 GPa, Young's modulus 172 GPa, Poisson's ratio 0.27.", "With 189 k-points on the coarse mesh in place of 150, the bulk and shear moduli are 123 and 68.4 GPa, and single strains' stiffnesses move by up to 3%.", "Held at r²SCANh's lattice and not its own, and with its atoms relaxed, r²SCAN gives a bulk modulus of 123 GPa and a shear modulus of 66.4 GPa."], "on_the_method": {"caveats": ["With 189 k-points on the coarse mesh in place of 150, the bulk and shear moduli are 123 and 68.4 GPa, and single strains' stiffnesses move by up to 3%."]}}, "run_times": {"this_calculation": ["r²SCAN relaxation in a fixed cell for the elastic constants, 5 runs (6 atoms, 2,704 k-points): from 6 s (1 step) to 60 s (3 steps) on 16 vCPUs, summing to 1.9 min.", "r²SCANh relaxation in a fixed cell for the elastic constants, 4 runs (6 atoms, 150 k-points): from 25 s (1 step) to 99 s (2 steps) on 16 vCPUs, summing to 4.0 min.", "r²SCAN single point for the elastic constants, 8 runs (6 atoms): from 5 s (150 k-points) to 7 s (189 k-points) on 4 vCPUs (AMD EPYC), summing to 46 s.", "r²SCAN single point for the elastic constants, 2 runs (6 atoms, 2,704 k-points): 14 s each on 4 vCPUs (AMD EPYC).", "r²SCAN single point for the elastic constants, 2 runs (6 atoms, 2,704 k-points): 15 to 25 s each on 16 vCPUs.", "r²SCANh single point for the elastic constants, 4 runs (6 atoms, 189 k-points): 28 s to 1.8 min each on 16 vCPUs, summing to 3.6 min.", "Together these used 2.8 vCPU-hours."]}}